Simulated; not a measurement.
{"formula": "Ba3Ta2N5F2", "space_group": "I4/mmm", "property": "band gap", "method": {"name": "HSE06, without phonons or spin–orbit coupling", "program": "dft", "known_error": "In our tests HSE06 left no gap in two magnets that are measured to have one of about 1 eV or more."}, "notes": ["The calculation keeps the crystal's symmetry, so it could miss a gap that needs orbitals or charges to order, or atoms to pair."], "caution": "Some of these results are doubtful; see the notes after them.", "structure": {"cell": {"a": 4.037, "c": 23.846}, "sites": [["Ba", "2a", 0, 0, 0], ["Ba", "4e", 0, 0, 0.1786], ["Ta", "4e", 0, 0, 0.4181], ["N", "2b", 0, 0, 0.5], ["N", "8g", 0, 0.5, 0.0987], ["F", "4e", 0, 0, 0.2933]], "relaxed_in": "r²SCAN", "starting_structure": "a calculated one from the Alexandria database"}, "values": {"band_gap_eV": 0.0, "sizes_of_the_largest_moments_within_atomic_spheres_μB": {"N": 0.18}}, "ground_state": {"method": "r²SCAN", "program": "dft", "energy_above_hull_meV_per_atom": 66, "band_gap_eV": 0.0, "band_gap_with_spin_orbit_eV": 0.0, "magnetic_order": "ferromagnetic", "kind_of_order_is_decided_in_this_method": false}, "notes_on_the_results": {"notes": ["Neither spin has a gap at the Fermi level in HSE06.", "HSE06's run for the gap ends with other moments than the ground state's: the net moment per formula unit goes from 0.32 to 0.67 μB.", "The remaining notes are on the crystal's structure and ground state.", "The magnetic order is undecided, since the lowest states are too close to rank with confidence. DFT often gives a metal weak moments that the real one lacks, so this one's may not be real."]}, "run_times": {"this_property": ["HSE06 single point with band energies (12 atoms, 147 k-points, bands at 6 k-points, spin-polarised): 47 s on 16 vCPUs (AMD EPYC).", "PBEsol+U single point (12 atoms, 25 k-points, spin-polarised): 9 s on 4 vCPUs (AMD EPYC).", "HSE06 single point (12 atoms, 147 k-points, spin-polarised): 36 s on 16 vCPUs (AMD EPYC).", "Together these used 23 vCPU-minutes."]}}